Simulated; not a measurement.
{"formula": "Ca(VO)2(PO4)2·4H2O", "space_group": "P1", "property": "band gap and magnetic moments under pressure", "method": {"name": "r²SCAN+U (U = 1 eV on V), from cells of slightly less and more volume with the shape and atoms relaxed, at 0 K", "program": "dft", "known_error": "In our tests of r²SCAN on nine mostly stiff crystals without moments, the gap's dE/d ln V was on average 1.0 eV from the measured one and its dE/dP 7 meV per GPa, though a soft crystal's error per GPa can be many times that, and those tests say nothing of a magnet's slopes."}, "notes": ["The remaining notes are on the crystal's structure and ground state.", "r²SCAN+U can choose the wrong magnetic order, or give one to a crystal that really has none.", "A U can give moments to a compound with one d electron that really has none, as it does the metal SrVO₃, and VO₂, whose ions really pair."], "caution": "Some of these results are doubtful; see the notes after them.", "structure": {"cell": {"a": 6.343, "b": 6.34, "c": 6.599, "alpha": 107.06, "beta": 94.07, "gamma": 89.69}, "sites": [["Ca", "1a", -0.0139, -0.0087, -0.0114], ["V", "1a", 0.2022, 0.5293, 0.6233], ["V", "1a", 0.6919, 0.9619, 0.4438], ["H", "1a", 0.105, 0.5558, 0.0434], ["H", "1a", 0.2954, 0.7223, 0.1273], ["H", "1a", 0.3349, 0.213, 0.9181], ["H", "1a", 0.3435, 0.2817, 1.1697], ["H", "1a", 0.6017, 0.751, 0.9455], ["H", "1a", 0.5429, 0.9937, 0.0551], ["H", "1a", 0.8158, 0.4645, 0.1584], ["H", "1a", 0.832, 0.3973, 0.9085], ["P", "1a", 0.1925, 0.9972, 0.5222], ["P", "1a", 0.693, 0.4976, 0.5391], ["O", "1a", 0.1684, 0.8551, 0.6732], ["O", "1a", 0.196, 0.4569, 0.3707], ["O", "1a", 0.1979, 0.6583, 0.0023], ["O", "1a", 0.2219, 0.234, 0.6719], ["O", "1a", 0.3417, 0.1561, 0.0416], ["O", "1a", 0.381, 0.9239, 0.3871], ["O", "1a", 0.514, 0.5717, 0.691], ["O", "1a", 0.6488, 0.8797, 0.0658], ["O", "1a", 0.6643, 0.2572, 0.404], ["O", "1a", 0.702, 0.6322, 0.3789], ["O", "1a", 0.7367, 0.0217, 0.6969], ["O", "1a", 0.893, 0.3737, 0.0393], ["O", "1a", 0.8966, 0.5358, 0.6895], ["O", "1a", 0.9959, 0.9732, 0.3638]], "relaxed_in": "r²SCAN+U (U = 1 eV on V)", "starting_structure": "a measured one from the Crystallography Open Database"}, "values": {"gap_slope_with_pressure_meV_per_GPa": 11.3, "gap_slope_with_log_volume_eV": -0.9, "least_direct_gap_slope_with_log_volume_eV": -0.85, "log_moment_slope_with_log_volume": 0.15, "hydrostatic_bulk_modulus_GPa": 79.6}, "ground_state": {"method": "r²SCAN+U", "program": "dft", "energy_above_hull_meV_per_atom": 0, "band_gap_eV": 2.07, "magnetic_order": "ferromagnetic", "kind_of_order_is_decided_in_this_method": false}, "notes_on_the_results": {"notes": ["With 2% less and more volume (steps of 0.02 in ln V), and the shape and atoms relaxed, in the same magnetic order, the pressure changes by +1.71 and −1.48 GPa, which is a bulk modulus of 79.6 GPa. Each 1% of volume changes a by 0.23%, b by 0.24% and c by 0.53%, and the angles too.", "The r²SCAN+U gap changes by +17 meV when squeezed and by −19 meV when stretched, so dE/d ln V is −0.90 eV and dE/dP is 11.3 meV per GPa.", "The least direct gap changes by +16 meV when squeezed and by −18 meV when stretched, so its dE/d ln V is −0.85 eV and its dE/dP is 10.7 meV per GPa.", "The integral of the spin density's size, which is 0.10 μB per atom, changes by −0.31% when squeezed and by +0.29% when stretched, so d ln m/d ln V is 0.15. The net moment doesn't change.", "A slope of under 1 eV in the volume is within the method's error, so even its sign is unsure.", "The remaining notes are on the crystal's structure and ground state.", "The magnetic order is undecided, since the lowest states are too close to rank with confidence."]}, "run_times": {"this_property": ["r²SCAN+U relaxation in a fixed cell, 11 runs (27 atoms, 150 k-points, spin-polarised): from 81 s (3 steps) to 2.9 min (6 steps) on 16 vCPUs (AMD EPYC), summing to 22 min.", "r²SCAN+U single point with band energies, 3 runs (27 atoms, 150 k-points, bands at 72 k-points, spin-polarised): 50 to 61 s each on 16 vCPUs (AMD EPYC), summing to 2.7 min.", "Together these used 6.7 vCPU-hours."]}}